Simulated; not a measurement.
{"formula": "YPd5Au2", "space_group": "Pbam", "property": "plasma frequency and Fermi velocity", "method": {"name": "r²SCAN", "program": "The DFT code and BoltzTraP2 26.3.1", "known_error": "In our tests on 28 metals, its plasma frequencies missed the measured ones by 13% in the median and were mostly too high, most of all in the magnets Fe and FeSn, at 1.7 and 2.6 times the measured."}, "notes": ["BoltzTraP2 interpolated the bands from 892 irreducible k-points. The sums over the Fermi surface are at 300 K, without spin–orbit coupling. The plasma frequency is Drude's, unscreened. All electrons are taken to have one mean free path λ, which isn't calculated. Correlations that make electrons heavier are left out."], "structure": {"cell": {"a": 5.674, "b": 11.364, "c": 4.141}, "sites": [["Y", "2a", 0, 0, 0], ["Pd", "2c", 0, 0.5, 0], ["Pd", "4g", 0.0207, 0.2498, 0], ["Pd", "4h", 0.2397, 0.8752, 0.5], ["Au", "4h", 0.2283, 0.6301, 0.5]], "relaxed_in": "r²SCAN", "starting_structure": "a calculated one from the Alexandria database"}, "values": {"plasma_frequency_eV": 3.76, "rms_fermi_velocity_1e5_m_per_s": 5.62, "resistivity_times_mean_free_path_1e-16_ohm_m2": 21.1, "lowest_plasma_frequency_eV": 2.93, "highest_plasma_frequency_eV": 4.29, "resistivity_times_mean_free_path_along_best_axis_1e-16_ohm_m2": 17.3, "resistivity_times_mean_free_path_along_worst_axis_1e-16_ohm_m2": 31.7}, "ground_state": {"method": "r²SCAN", "program": "dft", "energy_above_hull_meV_per_atom": 7, "magnetic_order": "none"}, "notes_on_the_results": {"notes": ["The plasma frequency is 4.29 eV along a, 3.94 along b and 2.93 along c, with a root mean square of 3.76. On their own k-mesh, these sums have 0.29 states per eV and atom at the Fermi level.", "The resistivity times λ is 17.3 × 10⁻¹⁶ Ω m² along a, 18.9 along b and 31.7 along c, with a harmonic mean of 21.1."]}, "run_times": {"this_property": ["r²SCAN single point with band energies, 8 runs (16 atoms, 180 k-points): from 22 s (bands at 64 k-points) to 76 s (bands at 446 k-points) on 16 vCPUs, summing to 6.7 min.", "BoltzTraP2, band interpolation and Boltzmann transport, 4 runs (16 atoms, 8 bands): from 6 s (138 irreducible k-points) to 13 s (892 irreducible k-points) on 4 vCPUs (Intel Xeon), summing to 34 s.", "Together these used 1.8 vCPU-hours."]}}